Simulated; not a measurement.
{"formula": "Hg2OCl", "space_group": "C2/c", "property": "Seebeck coefficient against doping and temperature", "of": {"carriers": "electrons"}, "method": {"name": "Boltzmann equation at a constant relaxation time, on r²SCAN's bands with spin–orbit coupling", "program": "The DFT code and BoltzTraP2 26.3.1", "known_error": "In our only tests with gaps over 1 eV in r²SCAN, on three oxides and TiCoSb, whose gaps reach 2.2 eV, it fell short of all 14 measured coefficients, typically by a third."}, "notes": ["BoltzTraP2 interpolated the bands from 517 k-points that symmetry leaves distinct, and misses further points near the edges by about 1 meV.", "Each mass is that of one parabolic band with as many electrons and the same conductivity or Seebeck coefficient.", "The values without an axis are for grains of all orientations side by side. In so low a symmetry the axes are the conductivity's principal ones, which are found anew at each doping and temperature.", "While one sign of carrier conducts, the coefficient depends on how the relaxation time changes with energy, and not on its length. The second set of values has scattering in proportion to the density of states, which in doped crystals missed measurements by more, nearly always falling short, and sometimes had the wrong sign.", "The highest power factor is sought among the dopings of 10¹⁷ to 10²¹ per cm³ that give the coefficient the carriers' own sign, and leave the Fermi level within 0.5 eV of the gap.", "Doping only moves the Fermi level in the static crystal's bands, which is crude at 10²¹ per cm³. Phonon drag and polarons are left out, and whether the crystal can be so doped or so heated isn't calculated.", "The remaining notes are on the crystal's structure and ground state.", "The gap in r²SCAN is typically 20 to 30% too narrow, by our tests."], "caution": "The crystal's structure or ground state is in some doubt; see the notes after the results.", "values": {"net_doping_per_cm3": [1e+18, 1e+19, 1e+20, 1e+21], "seebeck_coefficient_microvolt_per_K": {"300 K": [-613, -416, -223, -59], "600 K": [-687, -489, -292, -104], "900 K": [-724, -526, -328, -134]}, "seebeck_coefficient_with_scattering_by_density_of_states_microvolt_per_K": {"300 K": [-559, -362, -180, -43], "600 K": [-651, -453, -258, -82], "900 K": [-695, -497, -300, -112]}, "seebeck_coefficient_by_axis_microvolt_per_K": {"best conducting": {"300 K": [-612, -415, -223, -61], "600 K": [-686, -487, -290, -100], "900 K": [-718, -519, -321, -123]}, "second": {"300 K": [-611, -414, -223, -47], "600 K": [-683, -485, -288, -101], "900 K": [-729, -531, -334, -149]}, "third": {"300 K": [-622, -423, -227, -73], "600 K": [-700, -502, -306, -127], "900 K": [-745, -547, -349, -160]}}, "conductivity_over_relaxation_time_1e18_per_ohm_m_s": {"300 K": [0.035, 0.35, 3.4, 29], "600 K": [0.031, 0.31, 3.0, 26], "900 K": [0.027, 0.27, 2.7, 23]}, "conductivity_over_relaxation_time_by_axis_1e18_per_ohm_m_s": {"best conducting": {"300 K": [0.07, 0.7, 6.8, 58], "600 K": [0.061, 0.61, 6.0, 52], "900 K": [0.053, 0.53, 5.2, 45]}, "second": {"300 K": [0.022, 0.22, 2.2, 18], "600 K": [0.019, 0.19, 1.9, 16], "900 K": [0.017, 0.17, 1.6, 14]}, "third": {"300 K": [0.012, 0.12, 1.2, 11], "600 K": [0.012, 0.12, 1.2, 11], "900 K": [0.011, 0.11, 1.1, 11]}}, "fermi_level_above_the_conduction_band_bottom_eV": {"300 K": [-0.12, -0.06, 0.01, 0.13], "600 K": [-0.3, -0.18, -0.05, 0.12], "900 K": [-0.49, -0.31, -0.13, 0.1]}, "conductivity_mass_in_electron_masses": {"300 K": [0.81, 0.81, 0.83, 0.97], "600 K": [0.92, 0.92, 0.94, 1.1], "900 K": [1.0, 1.0, 1.1, 1.2]}, "seebeck_mass_in_electron_masses": {"300 K": [2.5, 2.5, 2.5, 2.0], "600 K": [2.2, 2.2, 2.2, 1.9], "900 K": [2.0, 2.0, 2.0, 1.7]}, "highest_power_factor_over_relaxation_time_1e10_W_per_m_K2_s": {"300 K": 19, "600 K": 36, "900 K": 46}, "doping_at_that_power_factor_per_cm3": {"300 K": 2e+20, "600 K": 4e+20, "900 K": 6e+20}, "seebeck_coefficient_at_that_power_factor_microvolt_per_K": {"300 K": -155, "600 K": -173, "900 K": -181}, "gap_of_these_bands_eV": 2.08}, "structure": {"cell": {"a": 12.034, "b": 5.957, "c": 9.612, "beta": 105.44}, "sites": [["Hg", "4c", 0.25, 0.25, 0], ["Hg", "4e", 0, 0.5907, 0.25], ["Hg", "8f", 0.0493, 0.1928, 0.3956], ["O", "8f", 0.0792, 0.1769, 0.9385], ["Cl", "8f", 0.1924, 0.2882, 0.6435]], "relaxed_in": "r²SCAN", "starting_structure": "a measured one from the Crystallography Open Database"}, "ground_state": {"method": "r²SCAN", "program": "dft", "energy_above_hull_meV_per_atom": 4, "magnetic_order": "none"}, "notes_on_the_results": {"notes": ["The bands have a gap of 2.08 eV, against a gap of 2.08 eV without spin–orbit coupling.", "Within 0.3 eV of their bottom, the conduction bands have minima at the zone-boundary point k = (0.5, 0.5, 0) (2 valleys), at a point near k = (0, 0, 0.33) (2 valleys, 0.01 eV higher) and at a point near k = (0, 0.44, 0.5) (2 valleys, 0.26 eV higher). Here k is in the reciprocal axes of the conventional cell. Valleys with a barrier of under 15 meV between them count as one.", "The remaining notes are on the crystal's structure and ground state.", "Only estimates put some other structures of this formula higher, so one may still be lower. They rest partly on a stored DFT result in the DFT code's r²SCAN+rVV10, shifted by a fit to the scale of the DFT code's r²SCAN, and partly on a structure that a learned potential relaxed, and DFT didn't."]}, "run_times": {"this_property": ["r²SCAN+SOC single point with band energies, 6 runs (16 atoms, 30 k-points): from 21 s (bands at 24 k-points) to 2.2 min (bands at 130 k-points) on 16 vCPUs, summing to 7.3 min.", "BoltzTraP2, band interpolation and Boltzmann transport (16 atoms, 13 bands, 517 irreducible k-points): 17 s on 4 vCPUs (AMD EPYC).", "BoltzTraP2, band interpolation and search for valleys (16 atoms, 13 bands, 517 irreducible k-points): 15 s on 4 vCPUs (AMD EPYC).", "Together these used 2.0 vCPU-hours."]}}